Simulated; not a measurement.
{"formula": "Ta2Rh2InSb", "space_group": "I-42d", "property": "Seebeck coefficient against doping and temperature", "of": {"carriers": "electrons"}, "method": {"name": "Boltzmann equation at a constant relaxation time, on r²SCAN's bands with spin–orbit coupling", "program": "The DFT code and BoltzTraP2 26.3.1", "known_error": "In our tests on 18 doped crystals with gaps under 1 eV in r²SCAN, it missed 76 measured coefficients by 24 μV/K in the median, and nine in ten by under 100."}, "notes": ["BoltzTraP2 interpolated the bands from 90 k-points that symmetry leaves distinct, and misses further points near the edges by about 3 meV.", "In an intermetallic compound of a transition metal, HSE06 can make the gap far too wide.", "Each mass is that of one parabolic band with as many electrons and the same conductivity or Seebeck coefficient. Those are of the electrons alone, and count the undoped crystal's own among them.", "The values without an axis are for grains of all orientations side by side.", "While one sign of carrier conducts, the coefficient depends on how the relaxation time changes with energy, and not on its length. The second set of values has scattering in proportion to the density of states, which in doped crystals missed measurements by more, nearly always falling short, and sometimes had the wrong sign.", "The highest power factor is sought among the dopings of 10¹⁷ to 10²¹ per cm³ that give the coefficient the carriers' own sign, and leave the Fermi level within 0.5 eV of the gap.", "Doping only moves the Fermi level in the static crystal's bands, which is crude at 10²¹ per cm³. Phonon drag and polarons are left out, and whether the crystal can be so doped or so heated isn't calculated.", "The remaining notes are on the crystal's structure and ground state.", "In an intermetallic compound, boride, carbide or silicide of a transition metal, the gap in r²SCAN can be too wide as well as too narrow."], "caution": "Some of these results are doubtful; see the notes after them.", "values": {"net_doping_per_cm3": [1e+18, 1e+19, 1e+20, 1e+21], "seebeck_coefficient_microvolt_per_K": {"300 K": [-453, -266, -114, -26], "600 K": [-568, -372, -190, -62], "900 K": [-432, -435, -249, -101]}, "seebeck_coefficient_with_scattering_by_density_of_states_microvolt_per_K": {"300 K": [-345, -165, -56, 10], "600 K": [-472, -278, -111, 10], "900 K": [-413, -345, -162, -11]}, "seebeck_coefficient_by_axis_microvolt_per_K": {"a": {"300 K": [-443, -257, -111, -31], "600 K": [-565, -370, -191, -69], "900 K": [-402, -437, -253, -109]}, "c": {"300 K": [-490, -297, -122, -9], "600 K": [-576, -379, -187, -37], "900 K": [-528, -428, -236, -75]}}, "conductivity_over_relaxation_time_1e18_per_ohm_m_s": {"300 K": [0.065, 0.63, 5.6, 30], "600 K": [0.052, 0.51, 4.7, 27], "900 K": [0.061, 0.39, 3.6, 23]}, "conductivity_over_relaxation_time_by_axis_1e18_per_ohm_m_s": {"a": {"300 K": [0.076, 0.73, 6.1, 34], "600 K": [0.058, 0.57, 5.1, 31], "900 K": [0.07, 0.44, 4.0, 26]}, "c": {"300 K": [0.042, 0.43, 4.6, 20], "600 K": [0.04, 0.4, 3.8, 18], "900 K": [0.044, 0.3, 2.8, 15]}}, "undoped_seebeck_coefficient_microvolt_per_K": {"600 K": -163, "900 K": -179}, "undoped_seebeck_coefficient_with_scattering_by_density_of_states_microvolt_per_K": {"600 K": -289, "900 K": -262}, "undoped_seebeck_coefficient_by_axis_microvolt_per_K": {"a": {"600 K": -64, "900 K": -119}, "c": {"600 K": -597, "900 K": -420}}, "undoped_conductivity_over_relaxation_time_1e18_per_ohm_m_s": {"600 K": 0.0014, "900 K": 0.043}, "undoped_conductivity_over_relaxation_time_by_axis_1e18_per_ohm_m_s": {"a": {"600 K": 0.0017, "900 K": 0.051}, "c": {"600 K": 0.00076, "900 K": 0.026}}, "undoped_carriers_of_each_sign_per_cm3": {"600 K": 1.6e+16, "900 K": 7.2e+17}, "fermi_level_above_the_conduction_band_bottom_eV": {"300 K": [-0.06, 0.0, 0.1, 0.3], "600 K": [-0.2, -0.08, 0.06, 0.28], "900 K": [-0.35, -0.19, 0.0, 0.24]}, "conductivity_mass_in_electron_masses": {"300 K": [0.44, 0.45, 0.5, 0.95], "600 K": [0.54, 0.55, 0.6, 1.1], "900 K": [0.72, 0.73, 0.78, 1.2]}, "seebeck_mass_in_electron_masses": {"300 K": [0.73, 0.78, 0.91, 0.88], "600 K": [0.89, 0.9, 0.95, 1.1], "900 K": [1.0, 1.0, 1.0, 1.2]}, "highest_power_factor_over_relaxation_time_1e10_W_per_m_K2_s": {"300 K": 7.3, "600 K": 18, "900 K": 27}, "doping_at_that_power_factor_per_cm3": {"300 K": 8e+19, "600 K": 2e+20, "900 K": 3e+20}, "seebeck_coefficient_at_that_power_factor_microvolt_per_K": {"300 K": -125, "600 K": -153, "900 K": -163}, "gap_of_these_bands_eV": 0.86}, "structure": {"cell": {"a": 6.15, "c": 12.325}, "sites": [["Ta", "8c", 0, 0, 0.2463], ["Rh", "8d", 0.2592, 0.25, 0.125], ["In", "4a", 0, 0, 0], ["Sb", "4b", 0, 0, 0.5]], "relaxed_in": "r²SCAN", "starting_structure": "a calculated one from the Open Quantum Materials Database"}, "ground_state": {"method": "r²SCAN", "program": "dft", "energy_above_hull_meV_per_atom": 19, "magnetic_order": "none"}, "notes_on_the_results": {"notes": ["The undoped crystal's own electrons and holes change the coefficient by 10 μV/K or more up to 10¹⁸ per cm³ at 900 K, and the second set's often at heavier doping and lower temperature too. Those values hang on the gap, and on giving electrons and holes the same relaxation time. HSE06 gives these bands a gap of 1.21 eV.", "The bands have a gap of 0.86 eV, against a gap of 0.92 eV without spin–orbit coupling.", "Within 0.3 eV of their bottom, the conduction bands have minima at Γ (one valley) and at the zone-boundary point k = (0, 0, 1) (one valley, shared by 2 bands, 0.04 eV higher). Here k is in the reciprocal axes of the conventional cell. Valleys with a barrier of under 15 meV between them count as one.", "The undoped values hang on the gap, and the coefficient above all on the assumption that electrons and holes have the same relaxation time. At 600 K they hold only for a perfect crystal, since a real one's defects can outnumber so few carriers. At 300 K the gap is too wide for the sums to give them."]}, "run_times": {"this_property": ["r²SCAN+SOC single point with band energies, 3 runs (12 atoms, 75 k-points): from 31 s (bands at 27 k-points) to 54 s (bands at 37 k-points) on 16 vCPUs (Intel Xeon), summing to 2.2 min.", "BoltzTraP2, band interpolation and Boltzmann transport (12 atoms, 32 bands, 90 irreducible k-points): 10 s on 4 vCPUs (AMD EPYC).", "BoltzTraP2, band interpolation and search for valleys (12 atoms, 32 bands, 90 irreducible k-points): 3 s on 4 vCPUs (AMD EPYC).", "Together these used 37 vCPU-minutes."]}}